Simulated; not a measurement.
{"property": "migration barrier, by several methods", "host": "SiO2", "host_structure": "α-quartz", "defect": "interstitial Li", "charge": 1, "unpaired_electrons": 0, "definition": "The highest point of the lowest path that was found on which the guest can travel without end in at least one direction, counted from the defect's lowest form (a form is a relaxed local minimum), at a fixed charge and spin. As for diffusion in equilibrium, the path needn't pass through that form, though a guest that starts there has to get out of it first. The guest may take a host atom's site while that atom stays beside it (within 3.3 Å for the lowest form, unless the path has a lower one, and about 4.7 Å on the way, or 0.3 Å more in the larger cell). It leaves out the energy to form the defect, and any trapping at others. That path is r²SCAN's, for travel along [0 0 1]. Only this charge was tried. It needn't be the stable one at a given Fermi level.", "in_every_method": "The structures are r²SCAN's, in fixed supercells on the host's r²SCAN lattice, and the other methods' values are at those. A method shares the doubts of those that it builds on. There is no zero-point, thermal or spin–orbit term, and the two functionals have no added dispersion term. The values are for supercells with no spin polarisation, and a state with opposite moments on two parts of the defect can be lower. A charged cell has a uniform background, and no correction, which would nearly cancel in a barrier.", "check_against_measurements": "The only measured barriers of interstitials in oxides were of H, Li and He in TiO₂, SnO₂ and In₂O₃. The methods agreed far better with each other than with those. The search can miss a lower form or path, which no later method would mend, and a measured barrier can include trapping or be along a harder direction.", "methods": [{"method": "r²SCAN", "program": "dft", "how": "Plane-wave PAW DFT, on the host's r²SCAN lattice, with the supercell fixed and all atoms free. Forms were relaxed from many starts and joined by climbing-image elastic bands, in r²SCAN at 420 eV, in 72 sites with one mean-value k-point. The search then went on from its low forms and hops in 243 sites with the Γ point. In all it took 55 relaxations and 11 bands in r²SCAN. r²SCAN's barrier is from single points on the deciding structures, at 520 eV with one mean-value k-point. Those runs were made earlier, and aren't among the times below.", "known_error": "It missed 5 measured barriers in oxides by 0.42 eV on average (at worst 1.16 too low).", "barrier_eV": 0.14}, {"method": "HSE06", "program": "dft", "how": "r²SCAN's value, plus the change from r²SCAN to HSE06 in self-consistent single points, in 72 sites at 520 eV with one mean-value k-point.", "known_error": "It missed 5 measured barriers in oxides by 0.44 eV on average (at worst 1.17 too low).", "barrier_eV": 0.15}, {"method": "RPA+ on r²SCAN's orbitals", "program": "dft", "how": "r²SCAN's value, plus the change from r²SCAN to exact exchange with random-phase correlation and a local short-range correction, evaluated once on r²SCAN's orbitals. That is for the whole cell of 72 sites at 500 eV, without the cores' correlation, at the one k-point (½, ½, 0).", "known_error": "It missed 5 measured barriers in oxides by 0.47 eV on average (at worst 1.16 too low). Another k-point moved its change by up to 0.24 eV in a test with a small gap, and by 0.03 or less in four others.", "barrier_eV": 0.15, "each_run_with_its_scf": ["14.1 minutes on 32 vCPUs, with 14 GiB", "14.8 minutes on 32 vCPUs, with 14 GiB"]}, {"method": "RPA+ on HSE06's orbitals", "program": "dft", "how": "HSE06's value, plus the change from HSE06 to exact exchange with random-phase correlation and a local short-range correction, evaluated once on HSE06's orbitals. That is for the whole cell of 72 sites at 500 eV, without the cores' correlation, at the one k-point (½, ½, 0).", "known_error": "It missed 5 measured barriers in oxides by 0.47 eV on average (at worst 1.16 too low). Other k-points moved its change by up to 0.05 eV in five hops in Si and Ge.", "barrier_eV": 0.15, "each_run_with_its_scf": ["28.8 minutes on 32 vCPUs, with 17 GiB", "16.2 minutes on 32 vCPUs, with 18 GiB"]}, {"method": "CCSD(T) embedded in RPA+", "program": "dft", "how": "The value in RPA+ on HSE06's orbitals, plus the change when coupled cluster with singles, doubles and perturbative triples replaces it for 58 electrons on and around 1 Li, 7 O and 6 Si, in the same cell and at the same k-point. It keeps about 8 to 11 virtual natural orbitals for each occupied one, with an MP2 correction for more. The rest of the crystal stays in RPA+.", "known_error": "It missed 5 measured barriers in oxides by 0.46 eV on average (at worst 1.13 too low). A larger region or more virtual orbitals moved it by up to 0.03 eV in five simple closed-shell hops.", "barrier_eV": 0.15, "each_run_with_its_scf_and_rpa": ["62.0 minutes on 32 vCPUs, with 35 GiB", "59.4 minutes on 32 vCPUs, with 35 GiB"]}], "warnings_in_those_runs": {"correlation_precision": "With these settings, the correlated method runs partly below double precision."}, "structures": {"about": "r²SCAN's places in the smaller cell, in Å, of the atoms near the change, at the minimum and then at the saddle, where like atoms are paired by nearness. The saddle needn't lie beside the minimum, so the arrows needn't show a single hop, and an atom's periodic image may be nearer to the guest than the place that is shown. A star marks CCSD(T)'s region.", "unit_cell_ang": [[4.921, 0.0, 0.0], [-2.46, 4.262, 0.0], [0.0, 0.0, 5.416]], "supercell_ang": [[9.842, 0.0, 0.0], [-4.921, 8.523, 0.0], [0.0, 0.0, 10.833]], "atoms": ["Li* 0.00 0.00 0.00 → -0.23 -0.10 0.89", "O* 0.20 1.65 1.06 → 0.18 1.76 1.11", "O* 0.19 -1.83 0.64 → 0.18 -1.96 0.68", "O* -1.67 -0.75 -0.65 → -1.66 -0.76 -0.56", "O* 1.32 0.99 -1.08 → 1.27 1.01 -1.08", "O* -1.71 0.51 2.40 → -1.66 0.56 2.35", "Si* -1.27 -2.21 -0.01 → -1.26 -2.26 -0.05", "Si* -1.24 1.94 1.82 → -1.26 2.06 1.84", "Si* 1.29 2.24 -0.01 → 1.26 2.25 -0.03", "O* 1.29 -1.24 2.94 → 1.28 -1.21 2.87", "Si* 1.23 -2.37 1.80 → 1.26 -2.45 1.82", "Si* 2.29 -0.10 -1.83 → 2.22 -0.11 -1.79", "O* 1.29 -1.23 -2.42 → 1.25 -1.26 -2.40", "Si* -2.66 -0.12 -1.82 → -2.60 -0.11 -1.75"]}, "run_times": ["r²SCAN single point, in the DFT code, 2 runs (73 atoms): 5 to 8 s each on 16 vCPUs (AMD EPYC).", "HSE06 single point, in the DFT code, 2 runs (73 atoms): 15 to 25 s each on 16 vCPUs (AMD EPYC).", "RPA+ single point, in the DFT code, 4 runs (73 atoms): 847 to 1,732 s each on 32 vCPUs (Intel Xeon).", "CCSD(T) within RPA+ single point, in the DFT code, 2 runs (73 atoms): 3,564 to 3,723 s each on 32 vCPUs (Intel Xeon)."]}